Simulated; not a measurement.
{"molecule": "Ru(NMe2)3", "what": "The cross section and rate for the ionisation of tris(dimethylamido)ruthenium by electrons, with its polarisability, in the gas", "formula": "C6H18N3Ru", "ligands": {"NMe2": "dimethylamido"}, "about": "Each species is calculated as one molecule in vacuum, in its lowest form found. Molecules are chosen to fill series, and some have never been made.", "series": ["The ions of M(NMe2)3, in the gas", "The ions of RuX3, in the gas", "The ions of Ru(NMe2)ₙ, in the gas"], "method": {"structure": "The lowest form found of the neutral, a doublet, from starts that the learned potential OrbMol-v2 proposed. It was relaxed in ωB97X-D3(BJ), in PySCF.", "cross_section": "The binary-encounter-Bethe (BEB) model of Kim and Rudd (Phys. Rev. A 50, 3954), a formula with no fitted constant, on the binding and kinetic energies of Hartree–Fock orbitals from PySCF 2.15.1. Those are in def2-TZVP. The level with the largest share (100%) of the orbital that ωB97X-D3(BJ)'s ion lacks is moved to ωB97M-V's vertical ionisation energy, as is any that lies above that, and the others keep Hartree–Fock's energies, which are often too deep. The rates depend strongly on those levels, so they're rougher than the peak. It's the total over all the ions that a collision gives, but leaves out excitation followed by autoionisation. Orbitals of like energies are listed together. Atoms beyond Ne have that basis uncontracted, and SBKJC core potentials, after Huo and Kim (Chem. Phys. Lett. 319, 576). Ionisation from those cores is left out.", "on_G₀W₀'s_levels": "The same sum, on ωB97X-D3(BJ)'s orbitals in that basis, with their binding energies from PySCF's G₀W₀ (density-fitted, by analytic continuation), and with no level moved. Each estimates a band of the photoelectron spectrum, without spin–orbit coupling, though beyond about 20 eV a real band often breaks up into satellites. Levels that DFT puts deeper than 40 eV only keep DFT's energies, and are marked so. A level's make-up is Löwdin's, in the free atoms' orbitals. Each spin has levels of its own, which only roughly stand for the ion's multiplets.", "dipole_and_polarisability": "ωB97M-V without its VV10 term, in PySCF, with all electrons in x2c-TZVPPall and diffuse functions. The polarisability is the electronic part alone, from the dipole in small static fields."}, "checks_against_measurements": ["On 1 measured peak cross section of a transition metal's compound, BEB on Hartree–Fock's levels is off by 0.30 Å² (2.0%), but that is too few to judge. BEB on G₀W₀'s levels is off by 9.7%.", "The rates, and the cross sections away from the peak, aren't checked.", "On 23 measured first photoelectron bands of transition metals' compounds (mostly closed shells), G₀W₀ is off by a mean of 0.25 eV (2.6%) and at most 0.7 eV, which passes the limit of 5% that was set beforehand. Their deeper levels aren't checked.", "On 16 measured polarisabilities (of hydrides, halides, three metallocenes and OsO4), ωB97M-V is off by a mean of 0.31 Å³ (3.6%), which passes the limit of 6% that was set beforehand, as do its trends. It had no case like this one, so this counts as unchecked."], "doubts": ["Some of these results are doubtful; see the notes after them."], "vertical_ionisation_energy_eV": {"ωB97M-V": 7.12, "PBE0-D3(BJ)": 6.83, "r²SCAN-D4": 6.67, "B2GP-PLYP-D3(BJ)": 7.13}, "Hartree–Fock_orbitals_[binding_eV,kinetic_eV,electrons]": [[8.1, 43.7, 1, "moved to the ionisation energy"], [8.4, 44.1, 1], [9.3, 53.7, 1], [9.6, 40.4, 4], [10.5, 71.0, 2], [11.0, 70.2, 2], [12.9, 42.3, 3], [13.1, 43.2, 2], [13.8, 33.1, 6], [14.0, 47.2, 1], [14.4, 27.3, 6], [16.2, 35.0, 4], [16.4, 36.2, 2], [16.5, 26.3, 6], [17.0, 30.9, 6], [22.3, 40.4, 6], [25.6, 36.9, 6], [31.8, 47.7, 6], [58.6, 60.9, 1], [59.8, 59.8, 2], [61.3, 59.9, 3], [87.8, 37.4, 2], [305.9, 436.0, 12], [422.6, 601.9, 6]], "BEB_cross_section_Å²": {"8 eV": 0.104, "10 eV": 0.599, "12 eV": 1.77, "15 eV": 4.11, "20 eV": 9.98, "30 eV": 19.0, "50 eV": 26.7, "70 eV": 28.5, "100 eV": 28.0, "200 eV": 22.5, "500 eV": 13.4, "1000 eV": 8.13}, "its_peak": {"eV": 77, "Å²": 28.6}, "BEB_rate_coefficient_for_Maxwellian_electrons_m³_per_s": {"kT = 2 eV": {"value": 9.8e-16, "with_the_methods'_highest_and_lowest_ionisation_energies": [9.8e-16, 1.1e-15]}, "kT = 3 eV": {"value": 6.5e-15, "with_the_methods'_highest_and_lowest_ionisation_energies": [6.5e-15, 6.9e-15]}, "kT = 5 eV": {"value": 3.8e-14, "with_the_methods'_highest_and_lowest_ionisation_energies": [3.8e-14, 3.9e-14]}, "kT = 10 eV": {"value": 1.9e-13, "with_the_methods'_highest_and_lowest_ionisation_energies": [1.9e-13, 2e-13]}}, "on_G₀W₀'s_levels": {"G₀W₀_levels_[binding_eV,kinetic_eV,electrons,make-up]": [[7.2, 54.2, 1, "58% Ru 4d"], [7.3, 45.7, 2, "78% N 2p"], [7.3, 68.8, 2, "93% Ru 4d"], [7.8, 68.8, 2, "92% Ru 4d"], [8.6, 42.3, 4, "67% N 2p"], [11.7, 44.4, 3, "30% N 2p, 25% C 2p"], [11.9, 45.2, 2, "26% C 2p, 26% N 2p"], [12.0, 45.9, 1, "29% Ru 4d, 28% N 2p"], [12.8, 33.6, 6, "53% C 2p, 34% H 1s"], [13.5, 27.9, 6, "59% C 2p, 38% H 1s"], [14.8, 35.9, 6, "45% C 2p, 29% N 2p"], [15.1, 26.6, 6, "53% C 2p, 26% H 1s"], [15.4, 31.5, 6, "44% C 2p, 24% N 2p"], [19.6, 41.6, 6, "31% H 1s, 22% C 2s"], [22.5, 38.1, 6, "48% C 2s, 31% H 1s"], [26.8, 48.4, 6, "43% N 2s, 26% C 2s"], [51.2, 60.8, 1, "100% Ru 4p", "DFT's"], [52.9, 60.1, 5, "98% Ru 4p", "DFT's"], [76.1, 37.5, 2, "96% Ru 4s", "DFT's"], [279.8, 435.5, 12, "99% C 1s", "DFT's"], [391.7, 601.4, 6, "100% N 1s", "DFT's"]], "BEB_cross_section_Å²": {"8 eV": 0.362, "10 eV": 2.09, "12 eV": 3.9, "15 eV": 7.52, "20 eV": 15.1, "30 eV": 25.4, "50 eV": 33.5, "70 eV": 35.0, "100 eV": 33.8, "200 eV": 26.7, "500 eV": 15.7, "1000 eV": 9.48}, "its_peak": {"eV": 72, "Å²": 35.0}, "BEB_rate_coefficient_for_Maxwellian_electrons_m³_per_s": {"kT = 2 eV": 2.3e-15, "kT = 3 eV": 1.3e-14, "kT = 5 eV": 6.2e-14, "kT = 10 eV": 2.7e-13}, "agreement": "Its first level, at 7.23 eV, is 2% above ωB97M-V's vertical ionisation energy. Its peak is 23% above that on Hartree–Fock's levels, and its rate at kT = 3 eV is 94% above theirs."}, "in_ωB97M-V": {"dipole_moment_D": 0.0, "mean_polarisability_Å³": 23.3}, "atoms_in_ωB97X-D3(BJ)_Å": "Ru 0.000 0.000 0.000; C -1.593 -2.163 -1.156; N -1.439 -1.185 -0.099; C -2.510 -1.217 0.876; H -1.616 -3.196 -0.757; H -2.530 -2.004 -1.725; H -0.752 -2.092 -1.863; H -2.339 -0.454 1.651; H -2.576 -2.202 1.377; H -3.494 -1.012 0.408; C 2.663 -1.168 0.305; N 1.547 -0.485 0.926; C 1.748 -0.215 2.334; H 3.595 -0.573 0.374; H 2.857 -2.149 0.781; H 2.453 -1.344 -0.762; H 2.633 0.429 2.504; H 1.898 -1.149 2.912; H 0.868 0.302 2.750; C -0.615 2.853 -0.167; N -0.108 1.670 -0.829; C 0.306 1.906 -2.196; H 0.147 3.656 -0.122; H -1.502 3.264 -0.689; H -0.912 2.612 0.866; H -0.534 2.272 -2.819; H 1.116 2.660 -2.253; H 0.680 0.973 -2.646", "notes_on_the_results": {"doubts": ["In ωB97M-V, Ru(NMe2)3⁺ at the neutral's structure is a mixture of spins (⟨S²⟩ is 1.13, against 0.00 for a pure singlet), and no energy is corrected for that."]}, "run_times": ["ωB97X-D3(BJ) relaxations of a neutral species, with its vibrations, and its single points in four functionals and with spin–orbit coupling, and its ions at that structure, its Hartree–Fock orbitals and its dipole in small fields, in PySCF (28 atoms): 3,695 s on 16 vCPUs (AMD EPYC).", "ωB97X-D3(BJ) single points of a neutral and its cation, with the neutral's Hartree–Fock orbitals and G0W0 levels, in PySCF (28 atoms): 897 s on 16 vCPUs (AMD EPYC)."]}